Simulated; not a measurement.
{"formula": "Sr2Pt4As2P", "space_group": "I-4m2", "property": "relaxed structure and formation energy", "method": {"name": "r²SCAN", "program": "our DFT code", "known_error": "On compounds other than oxides and halides in our tests, it missed measured formation enthalpies by 0.06 eV per atom and volumes by 1.6% on average. Its competing phases and elements may have used any of our builds. Put on one zero, their energies agreed within 0.13 meV per atom in nine of ten, but about one magnetic run in fifty ended in another state."}, "notes": ["A learned potential took the relaxation's first steps, and DFT finished it. No distortion of lower symmetry was looked for, except any that an order of spins or orbitals brings, so the crystal may be unstable against one.", "The values with spin–orbit coupling rest on a further run, with no atom moved. All the others leave it out. In our tests on six compounds, our DFT code and VASP differed by 0.01 eV per atom on average in the coupling's effect on the formation energy.", "The hull is built from a list of measured and predicted phases of these elements, in the same method. Most of those were relaxed by a learned potential and then loosely by DFT, which in a few left the potential's cell as it was.", "In our tests the cohesive energies of 22 transition metals missed by 0.4 eV per atom on average, and a compound carries its elements' errors in proportion.", "The states at the Fermi level are averaged over about 0.1 eV.", "A label such as Pt1 counts that element's sites, in the structure's order.", "Our list of phases has no other structure of this formula, so none was compared."], "caution": "Some of these results are doubtful; see the notes after them.", "structure": {"cell": {"a": 4.26, "c": 19.738}, "sites": [["Sr", "4e", 0, 0, 0.1308], ["Pt", "4e", 0, 0, 0.3001], ["Pt", "4f", 0, 0.5, 0.0004], ["As", "4e", 0, 0, 0.4251], ["P", "2c", 0, 0.5, 0.25]], "relaxed_in": "r²SCAN", "before_relaxation": {"source": "a calculated one, made by putting other elements into a structure from the Materials Project or the Crystallography Open Database and relaxing it with the learned potential PET-OMat", "space_group": "I-4m2", "cell": {"a": 4.289, "c": 19.87}, "sites": [["Sr", "4e", 0, 0, 0.1323], ["Pt", "4e", 0, 0, 0.2992], ["Pt", "4f", 0, 0.5, 0], ["As", "4e", 0, 0, 0.4246], ["P", "2c", 0, 0.5, 0.25]]}}, "values": {"formation_energy_eV_per_atom": -0.968, "energy_above_hull_meV_per_atom": 21, "cohesive_energy_eV_per_atom": 4.91, "band_gap_eV": 0.0, "states_at_fermi_level_per_eV_per_atom": 0.63, "unenhanced_sommerfeld_coefficient_mJ_per_K2_per_mol_of_atoms": 1.48, "density_g_per_cm3": 10.54, "volume_Å3_per_atom": 19.9, "magnetic_order": "none", "kind_of_order_is_decided_in_this_method": false, "list_of_orders": [{"order": "parallel spins", "energy_meV_per_magnetic_atom": -3.0}, {"order": "no moments", "energy_meV_per_magnetic_atom": 0}], "formation_energy_with_spin_orbit_eV_per_atom": -0.935, "band_gap_with_spin_orbit_eV": 0.0, "states_at_fermi_level_with_spin_orbit_per_eV_per_atom": 0.58, "dimensions_of_bonding": 3, "is_polar": false, "nearest_neighbours_Å": {"Pt–P": 2.35, "Pt–As": 2.47, "Sr–P": 3.17}, "neighbours": {"Sr": "2 P at 3.17 Å, 4 As at 3.21 Å and 9 Pt (4 at 3.31, 3 at 3.34 and 2 at 3.35 Å) [SrP₂As₄ trigonal prism]", "Pt1": "2 P at 2.35 Å and 1 As at 2.47 Å [PtP₂As trigonal plane]", "Pt2": "4 As (2 at 2.59 and 2 at 2.60 Å), 4 Pt at 3.01 Å and 4 Sr (2 at 3.34 and 2 at 3.35 Å)", "As": "5 Pt (1 at 2.47, 2 at 2.59 and 2 at 2.60 Å) and 4 Sr at 3.21 Å", "P": "4 Pt at 2.35 Å and 4 Sr at 3.17 Å [PPt₄Sr₄ triangular dodecahedron]"}, "lowest_mixture_of_other_formulas": [{"formula": "SrPt3P", "space_group": "P4/nmm", "share_of_atoms": 0.389, "formation_energy_eV_per_atom": -0.937, "structure_is_from": "our own calculations"}, {"formula": "SrPtAs", "space_group": "I4_1md", "share_of_atoms": 0.367, "formation_energy_eV_per_atom": -1.164, "structure_is_from": "Alexandria"}, {"formula": "SrPt4As6", "space_group": "C2/c", "share_of_atoms": 0.183, "formation_energy_eV_per_atom": -0.769, "structure_is_from": "the Materials Project"}, {"formula": "SrPt4P6", "space_group": "C2/c", "share_of_atoms": 0.061, "formation_energy_eV_per_atom": -0.93, "structure_is_from": "the Materials Project"}], "energy_above_that_mixture_meV_per_atom": 21}, "notes_on_the_results": {"notes": ["Through its 4 As and 2 P, Sr shares faces with 2 Sr, edges with 2 Sr and 9 Pt, and corners with 8 Sr (Sr–P/As–Sr 123 to 140°) and 10 Pt. Through its 1 As and 2 P, Pt1 shares edges with 5 Sr, and corners with 2 Sr and 10 Pt (Pt–P/As–Pt 100 to 130°). Through its 4 As, Pt2 shares edges with 4 Sr and 6 Pt, and corners with 8 Sr and 4 Pt (Pt–As–Pt 125°).", "The formation energy is relative to fcc Sr (ferromagnetic in r²SCAN, unlike the real metal; the moments lower that metal by about 8 meV per Sr atom), fcc Pt, black As (not its usual form) and black P (measured enthalpies usually start from red P or else from white P, which lies higher).", "The magnetic order is undecided, since the lowest states are too close to rank with confidence. One of them has a net moment of 0.3 μB per formula unit, and the values are for another.", "This is the lowest state found from seven collinear starts. The list's distances and energies, per magnetic atom, are from rougher runs with fewer k-points, on the structure relaxed from parallel spins. The differences below zero are too small for those runs to tell, and the lowest had no final run. The atoms that count as magnetic here are half of the Pt."]}, "run_times": {"relaxation_and_ground_state": ["The learned potential PET-MAD, first guess at the structure, which DFT may not use (9 atoms): 13 s on 4 vCPUs (Intel Xeon).", "Our DFT code, r²SCAN single point, 9 runs: from 10 s (9 atoms, 200 k-points, light settings) to 48 s (18 atoms, 100 k-points, spin-polarised, light settings) on 4 vCPUs (AMD EPYC), summing to 3.4 min.", "Our DFT code, r²SCAN single point, 2 runs (18 atoms, 100 k-points, spin-polarised, light settings): 29 to 31 s each on 16 vCPUs (AMD EPYC).", "Our DFT code, r²SCAN relaxation, 3 runs (9 atoms): from 13 s (512 k-points, 4 steps) to 25 s (243 k-points, spin-polarised, 5 steps) on 16 vCPUs (AMD EPYC), summing to 61 s.", "Our DFT code, r²SCAN single point with band energies (9 atoms, 243 k-points, bands at 119 k-points): 14 s on 16 vCPUs (AMD EPYC).", "Our DFT code, r²SCAN single point with density of states (9 atoms, 147 k-points, 1,176-point k-mesh for the density of states): 27 s on 4 vCPUs (AMD EPYC).", "Our DFT code, r²SCAN+SOC single point with density of states (9 atoms, 147 k-points, 1,176-point k-mesh for the density of states): 26 s on 16 vCPUs (AMD EPYC).", "Together these used 59 vCPU-minutes."]}}